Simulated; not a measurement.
{"property": "adsorption energy", "adsorbate": "AlEt3", "adsorbate_name": "triethylaluminium", "adsorbate_formula": "C6H15Al", "surface": "TiN(111), with a full layer of O in the places of the next N, and H on one O in three", "series": ["Adsorption of compounds of Al on TiN(111), with a full layer of O in the places of the next N, and H on one O in three, changing the ligands", "Adsorption of AlEt3 on the metals, nitrides and oxides that meet in selective deposition, changing the surface", "Adsorption of AlEt3 on TiN(111), changing how the surface is ended"], "definition": "The energy of the slab with one adsorbate, less those of the relaxed clean slab and the free adsorbate, so that a negative one means binding. It has no zero-point, thermal or spin–orbit term.", "method": "Plane-wave PAW DFT in our DFT code, with a dipole correction and Gaussian smearing of 0.2 eV, extrapolated to none. r²SCAN+rVV10 relaxed the slabs at a cutoff of 570 eV with a shifted 2×2 mesh, and their energies are single points with a shifted 3×3 mesh. rev-vdW-DF2 and vdW-DF2 each relaxed the lowest structure and its references again, with no search of its own (so a looser form may be lower in it) and with the slab scaled to its own lattice, at 510 eV (570 for vdW-DF2). VASP 6.6.1 repeated the main single points at 600 eV, from two starts of the spins and with a free moment. Its slabs had real-space projectors, and each of their starts began with a rough run in RPBE. The free adsorbate is in a box, at Γ with 0.01 eV of smearing, relaxed from a conformer that the learned potential OrbMol chose. Our DFT code's cutoffs are the middle of a smooth edge, and its single points have its search for lower electronic states. The slab's runs have no spin.", "slab": "The slab was cut from the bulk crystal, with 7 atomic layers, of which 4 are Ti. The lowest 3 are held at the bulk's places. A held layer of O covers its back. Its cell has 48 Ti, 36 N, 24 O and 4 H, and one adsorbate on one side, which is 1.08 per nm².", "search": "The learned potential PET-MAD with D3 and another learned potential proposed poses from 240 starts and 48 further moves. DFT took a few steps in 10 trials, and went on to relax 4. The search was for the whole molecule, and didn't look for its reactions, whose products may lie much lower. Starts were put in contact, so a barrier may lie between the gas and a structure here.", "known_errors": "This sort of face wasn't checked against measurements. On others r²SCAN+rVV10 mostly bound small adsorbates too strongly, with mean errors of 23% for atoms, radicals and CO on bare metals, 31% for other molecules there and 41% on bare conducting compounds. Against the RPA on its own structures, on Cu, Ru, Mo and TiN, r²SCAN+rVV10 bound molecules more strongly by 0.42 eV on average (44%, in 38 cases), and atoms and radicals by 0.45 eV (12%, in 17). rev-vdW-DF2 did so by 21% and 13%. In 70 random cases, two searches that were at least as thorough as this one differed by over 0.05 eV in five (by up to 1.2 eV, or about 50%), and in a sixth only one of them found a minimum with the molecule whole. So a lower structure is missed in a few per cent or more. In 25 cases, 1.3 to 2 times the area moved the energy by 0.02 eV on average (1%), and 0.19 at most. On ten metallic faces two more held layers moved CO's and O's energies by 0.06 eV on average (2%), and by 0.13 at most.", "notes": ["The full, ordered layer is an idealised ending.", "The energies count from a single molecule, but its vapour can be largely dimers or larger clusters, from which it would bind less strongly."], "adsorption_energy_eV": {"r²SCAN+rVV10": -1.79, "rev-vdW-DF2": -1.52, "vdW-DF2": -1.23, "r²SCAN+rVV10 in VASP": -1.83}, "agreement": "The 3 functionals agree on the sign. They span 0.56 eV, or 31% of r²SCAN+rVV10's value.", "log10_of_the_desorption_rate_per_s": {"about": "Only an estimate, which takes the binding energy for the barrier. Its prefactor of 1e16 per second is assumed, and could be off by two or three powers of ten. Each 0.1 eV of error in the energy is about another, and r²SCAN+rVV10 mostly binds too strongly, so the true rate is probably higher, and may lie outside the range. A reaction may come first.", "150 °C": {"r²SCAN+rVV10": -5, "range_over_the_functionals": [-5, 1]}, "300 °C": {"r²SCAN+rVV10": 0, "range_over_the_functionals": [0, 5]}}, "in_r²SCAN+rVV10": {"geometry": {"about": "A bond here is a distance within 0.4 Å of the sum of two covalent radii, or 0.3 Å with H.", "binding": "Its Al is bonded to 1 O of the surface.", "bonds_to_the_surface": {"adsorbate Al (which had bonds to 3 C) to surface O (which had bonds to 3 Ti)": {"ang": [1.91], "bond_index_ICOBI": [0.48]}}, "height_of_its_lowest_Al_over_the_outermost_O_ang": 2.0, "its_most_changed_bonds_free_and_adsorbed_ang": {"Al–C": [[1.963, 2.014], [1.963, 2.013], [1.963, 2.013]]}, "angles_free_and_adsorbed_deg": {"at its bonded Al": [[119.9, 120.0, 120.1], [105.8, 105.9, 105.9]]}, "largest_move_in_the_slab_but_for_H_ang": {"O": 0.13}, "shortest_distance_to_its_periodic_images_ang": 4.28}, "parts_of_the_energy_eV": {"straining_the_slab": 0.29, "straining_the_adsorbate": 0.86, "between_its_periodic_images_without_the_slab": -0.01, "joining_the_two_in_those_shapes": -2.93}, "rVV10's_term_within_the_whole_eV": -0.65, "bader_charges_e": {"net_on_the_adsorbate's_atoms": 0.11, "at_its_closest_bonds_before_and_after": {"adsorbate Al (which had bonds to 3 C)": [2.32, 2.41], "surface O (which had bonds to 3 Ti)": [-1.23, -1.46]}}, "dipole_of_the_free_adsorbate_debye": 0.01, "work_function_clean_and_covered_eV": [3.53, 4.52], "structure": {"about": "In Å, from the slab's nearest atom, with z along the outward normal.", "cell_ang": [[10.347, 0.0, 0.0], [-5.174, 8.961, 0.0], [0.0, 0.0, 31.0]], "adsorbate": ["Al 0.04 -2.80 1.00", "C -2.90 -2.86 1.94", "C -1.60 -3.67 1.78", "H -3.59 -3.32 2.65", "H -2.68 -1.85 2.30", "H -3.45 -2.73 1.00", "H -1.82 -4.71 1.51", "H -1.18 -3.81 2.79", "C 1.46 -0.23 1.94", "C 0.11 -0.95 1.78", "H 1.85 0.18 1.00", "H 1.42 0.60 2.65", "H 2.23 -0.92 2.30", "H -0.22 -1.24 2.79", "H -0.68 -0.23 1.51", "C 1.56 -5.32 1.94", "C 1.61 -3.79 1.78", "H 0.58 -5.63 2.30", "H 1.72 -5.86 1.00", "H 2.31 -5.69 2.65", "H 2.63 -3.46 1.51", "H 1.52 -3.35 2.79"], "nearest_atoms_of_the_slab": ["H 0.00 0.00 0.00", "H -2.38 -4.24 0.00", "H 2.48 -4.17 0.00", "O 0.04 -2.80 -0.91", "O 2.62 -4.28 -0.96", "O -2.54 -4.29 -0.96", "O 0.03 0.18 -0.96", "O 2.63 1.68 -1.05", "O 2.62 -7.28 -1.05", "O 2.62 -1.32 -1.05", "O -2.54 -1.30 -1.05", "O -5.14 -2.80 -1.05", "O 0.03 -5.78 -1.05", "Ti 0.93 -7.20 -2.05", "Ti 3.41 0.18 -2.06", "Ti -4.22 -1.37 -2.06", "H 5.21 0.18 0.03", "Ti -1.67 -2.74 -2.08", "Ti 0.84 -4.30 -2.09", "Ti 0.94 -1.35 -2.09", "Ti 0.94 1.75 -2.04", "Ti 3.52 -5.85 -2.05", "Ti -4.34 -4.29 -2.05", "Ti 3.53 -2.73 -2.06", "Ti -1.65 -5.85 -2.06", "Ti -1.76 0.19 -2.06", "O 5.21 0.19 -0.93"]}}, "as_the_other_functionals_relaxed_it": {"rev-vdW-DF2": {"lattice_longer_by_percent": 0.1, "bond_from_its_Al_to_O_ang": 1.94}, "vdW-DF2": {"lattice_longer_by_percent": 2.5, "bond_from_its_Al_to_O_ang": 2.02}}, "orbital_levels_from_the_vacuum_eV": {"about": "An empty level within 1.2 eV of the vacuum is left out.", "r²SCAN+rVV10": {"free_adsorbate": {"highest_filled": -5.91}}}, "runs_below": "They are those on the slab with its adsorbate, and any that ran out of memory. The references' had like inputs, and are left out with their warnings. The first steps were stopped after six on purpose, which our DFT code can call a failure.", "run_times": ["relaxations with a learned potential, and not DFT (134 atoms): 39 s on one shared H100.", "search for poses with the learned potential PET-MAD-S 1.6.0 and D3 (134 atoms): 1,242 s on 16 vCPUs (Intel Xeon).", "r²SCAN+rVV10 first steps from several poses in our DFT code, 3 runs (134 atoms): 470 to 1,125 s each on 8 vCPUs (AMD EPYC, Intel Xeon).", "r²SCAN+rVV10 relaxation in our DFT code, 3 runs (134 atoms): 81 to 180 s each on 8 vCPUs (AMD EPYC, Intel Xeon).", "run in our DFT code that needed more memory, 2 runs: 444 to 762 s each on 8 vCPUs (AMD EPYC).", "r²SCAN+rVV10 single point in our DFT code (134 atoms): 734 s on 16 vCPUs (Intel Xeon).", "r²SCAN+rVV10 single point in our DFT code, 3 runs (134 atoms): 448 to 959 s each on 8 vCPUs (AMD EPYC, Intel Xeon).", "rev-vdW-DF2 relaxation in our DFT code (134 atoms): 173 s on 8 vCPUs (AMD EPYC).", "rev-vdW-DF2 single point in our DFT code (134 atoms): 264 s on 8 vCPUs (Intel Xeon).", "vdW-DF2 relaxation in our DFT code (134 atoms): 638 s on 8 vCPUs (AMD EPYC).", "vdW-DF2 single point in our DFT code (134 atoms): 132 s on 16 vCPUs (Intel Xeon)."]}